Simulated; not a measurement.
{"formula": "C6H6N2O", "space_group": "P2_1/c", "property": "orbital make-up of the electronic states", "method": {"name": "r²SCAN+rVV10, with Löwdin's projections of the states", "program": "our DFT code", "known_error": "In our tests on 61 crystals, our DFT code and VASP agreed within 0.05 eV on a centre and 1 point on a share nine times in ten, but another choice of orbitals often changes a share by 10 to 60% of itself, and typically moves a centre by 0.1 eV, or by 0.3 for an early metal's d and 0.7 for a metal's p."}, "notes": ["Our DFT code projects the states on free atoms' orbitals, made orthogonal by Löwdin's method, and our own script averages over energy, so counts and shares are approximate.", "A shell's centre is the mean energy of the middle 80% of its filled states, over all its element's atoms, and its marks are the means around their 10% and 90% points. Its count includes its share of the bonds, so a formally empty shell has one too.", "Energies are from the valence-band top, and states are counted down to −12 eV. A shell may have gaps between its marks, so its centre is a mean and needn't be a level. Weight in a distant band can pull a mark far out, and the centre too.", "The shares of the highest filled and the lowest empty state are means over any states that are degenerate with them. Those within 0.3 eV can differ, since a flatter band nearby can outweigh that state.", "The rest of the states lies in shells that aren't named, such as most elements' outer s, or in no orbital, as between the atoms.", "The remaining notes are on the crystal's structure and ground state.", "In a crystal of molecules, the gap in r²SCAN+rVV10 was typically 35 to 45% narrower than by G₀W₀ in our tests."], "caution": "Some of these results are doubtful; see the notes after them.", "structure": {"cell": {"a": 9.992, "b": 5.662, "c": 9.882, "beta": 100.2}, "sites": [["C", "4e", 0.0877, 0.0691, 0.1735], ["C", "4e", 0.1567, 0.1872, 0.5147], ["C", "4e", 0.1866, 0.5974, 0.66], ["C", "4e", 0.2556, 0.1543, 0.9903], ["C", "4e", 0.2728, 0.5539, 0.5663], ["C", "4e", 0.3776, 0.7279, 0.5411], ["H", "4e", 0.0176, 0.0356, 0.2437], ["H", "4e", 0.1414, 0.0205, 0.46], ["H", "4e", 0.1932, 0.7592, 0.7194], ["H", "4e", 0.3197, 0.1929, 0.9154], ["H", "4e", 0.4082, 0.6517, 0.2408], ["H", "4e", 0.494, 0.4992, 0.1261], ["O", "4e", 0.4094, 0.7569, 0.9251], ["N", "4e", 0.0733, 0.2276, 0.6041], ["N", "4e", 0.433, 0.6354, 0.1458]], "relaxed_in": "r²SCAN+rVV10", "starting_structure": "a measured one from the Crystallography Open Database"}, "values": {"filled_shells": {"C 2p": {"electrons_per_atom": 2.7, "centre_eV": -4.86, "lower_mark_eV": -9.8, "upper_mark_eV": -0.9}, "H 1s": {"electrons_per_atom": 0.6, "centre_eV": -6.15, "lower_mark_eV": -10.0, "upper_mark_eV": -2.8}, "O 2p": {"electrons_per_atom": 4.7, "centre_eV": -2.95, "lower_mark_eV": -6.9, "upper_mark_eV": -0.8}, "N 2p": {"electrons_per_atom": 3.9, "centre_eV": -4.3, "lower_mark_eV": -9.5, "upper_mark_eV": -0.5}}, "shares_within_0.3_eV_of_the_valence_band_top_percent": {"N 2p": 54, "C 2p": 21, "H 1s": 5, "O 2p": 4, "the rest": 15}, "shares_within_0.3_eV_of_the_conduction_band_bottom_percent": {"C 2p": 61, "N 2p": 26, "O 2p": 8, "the rest": 4}, "shares_of_the_highest_filled_state_percent": {"N 2p": 56, "C 2p": 21, "H 1s": 3, "O 2p": 3, "the rest": 17}, "shares_of_the_lowest_empty_state_percent": {"C 2p": 58, "N 2p": 27, "O 2p": 9, "H 1s": 1, "the rest": 5}}, "ground_state": {"method": "r²SCAN+rVV10", "program": "our DFT code", "energy_above_hull_meV_per_atom": 181, "magnetic_order": "none"}, "notes_on_the_results": {"notes": ["What a shell has below the lowest energy that is counted, as in the 2s bands of N, O and F, is left out, so its count can be short. That limit may run through a band here, so the marks and centres of H 1s may depend on it.", "The remaining notes are on the crystal's structure and ground state.", "Its volume ends 5% smaller than in the measured structure from which it began. The calculation leaves out thermal and zero-point expansion."]}, "run_times": {"this_property": ["Our DFT code, r²SCAN+rVV10 single point with density of states (60 atoms, 45 k-points, 360-point k-mesh for the density of states): 83 s on 16 vCPUs (AMD EPYC)."]}}